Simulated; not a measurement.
{"formula": "BSeF", "space_group": "R3m", "property": "one free layer's structure and bands, and the energy to peel it off the crystal", "method": {"name": "r²SCAN+rVV10", "program": "dft", "known_error": "In our tests its exfoliation energies lay within the wide scatter of measurements for three crystals and 35% under the one measurement for a fourth, the gaps of 11 monolayers were on average a fifth narrower than tunnelling spectra give on a substrate (which itself narrows them), and the ionisation energies of three dichalcogenides were within 0.15 eV of the usual values on a substrate, so that with the narrow gaps their affinities came out 0.4 to 0.6 eV too large, while wide-gap BN's ionisation energy was 1.5 eV too small."}, "notes": ["A layer's two faces differ, and the crystal's layers all point one way, so the free layer's energy includes that of the field across it, which the crystal lacks.", "The layer is polar, so its ionisation energies and affinities are for its lower face and then its upper one, by the heights in its structure.", "The layer's values leave out spin–orbit coupling.", "The shortest contact between the crystal's layers is Se–F.", "The layer was relaxed with about 14 Å of vacuum between its images, keeping its symmetry, and wasn't tested for distortions or unstable vibrations. Its cell is converged to about 0.3% by its stress, with any steps made between relaxations in fixed cells.", "The space group and the ground state are the bulk crystal's, as are the sizes of the errors in the later notes, though their warnings about the method hold for the layer too.", "The remaining notes are on the crystal's structure and ground state.", "The gap in r²SCAN+rVV10 is typically 20 to 30% too narrow, by our tests."], "caution": "Some of these results are doubtful; see the notes after them.", "structure": {"free_layer": {"layer_group_in_its_standard_setting": "p3m1", "cell": {"a": 3.287, "b": 3.287, "gamma": 120.0}, "columns": ["element", "x", "y", "height_Å"], "atoms": [["B", 0.0, 0.0, 0.201], ["Se", 0.3333, 0.6667, 1.125], ["F", 0.0, 0.0, -1.125]], "relaxed_in": "r²SCAN+rVV10"}, "bulk_crystal": {"cell": {"a": 3.276, "c": 15.352}, "sites": [["B", "3a", 0, 0, 0], ["Se", "3a", 0, 0, 0.3932], ["F", "3a", 0, 0, 0.9127]], "relaxed_in": "r²SCAN+rVV10", "starting_structure": "a calculated one from the Alexandria database"}}, "values": {"exfoliation_energy_meV_per_Å2": 15.9, "exfoliation_energy_meV_per_atom": 49, "exfoliation_energy_from_a_better_stacking_meV_per_Å2": 16.2, "layer_band_gap_eV": 3.44, "layer_gap_is_direct": false, "layer_least_direct_gap_eV": 4.35, "layer_valence_top_at": "Γ", "layer_conduction_bottom_at": "M", "layer_ionisation_energy_eV": [7.73, 6.1], "layer_electron_affinity_eV": [4.3, 2.66], "layer_step_in_vacuum_level_eV": 1.63, "layer_magnetic_order": "none", "layer_thickness_between_outermost_nuclei_Å": 2.25, "layer_strain_when_freed_percent": 0.3, "layer_spacing_in_the_crystal_Å": 5.12, "shortest_contact_between_layers_Å": 3.43}, "ground_state": {"method": "r²SCAN+rVV10", "program": "dft", "energy_above_hull_meV_per_atom": 30, "magnetic_order": "none"}, "notes_on_the_results": {"notes": ["By an estimate from runs of rigid layers, the crystal would gain 0.3 meV/Å² by sliding its layers to another stacking.", "Where the edges lie is less sure than the gap, since other valleys may come close.", "The layer's gap in HSE06 isn't given, since that is set up only for a layer with a gap of its own whose two faces' vacuum levels differ by under 0.5 eV."]}, "run_times": {"this_property": ["r²SCAN+rVV10 single point, 6 runs (3 atoms): from 5 s to 9 s (both of those: 294 k-points) on 4 vCPUs (AMD EPYC), summing to 42 s.", "r²SCAN+rVV10 relaxation in a fixed cell, 3 runs (3 atoms, 49 k-points, cell with vacuum): from 7 s to 8 s (both of those: 4 steps) on 4 vCPUs (AMD EPYC), summing to 23 s.", "r²SCAN+rVV10 single point with band energies, 2 runs (3 atoms, 49 k-points, cell with vacuum): 9 s (bands at 32 k-points) and 10 s (bands at 72 k-points) on 4 vCPUs (AMD EPYC).", "Together these used 5.6 vCPU-minutes."]}}